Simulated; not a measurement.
{"formula": "BaAg2PdF6", "space_group": "C2/m", "property": "Bader charges", "method": {"name": "r²SCAN, with Bader's analysis of the density", "program": "our DFT code", "known_error": "In our tests on over 100 crystals, our DFT code's and VASP's mean charges of an element differed by 0.01 e in the median, and by about 0.3 e at most, in perchlorates, where our DFT code's match a calculation with all the electrons."}, "notes": ["Sites are numbered by element in the order of the structure's list, and are given only where an element's atoms differ by 0.05 e or more.", "A Bader charge is not an oxidation state: in a salt it's usually smaller, and in an alloy it also counts how the atoms share the space.", "Our own script averages the atoms' charges, and gives any maximum of the density on a bond between two like atoms of a non-metal or metalloid to those atoms.", "The remaining notes are on the crystal's structure and ground state.", "r²SCAN puts Cu's and Ag's filled d levels too high, so such a compound's gap is typically 1 to 2 eV too narrow, and can close."], "values": {"mean_charges_e": {"Ag": 0.77, "Ba": 1.72, "Pd": 1.11, "F": -0.73}, "charges_of_unlike_sites_e": {"F1": -0.8, "F2": -0.69}, "mean_basin_volumes_Å3": {"Ag": 18.7, "Ba": 23.7, "Pd": 18.7, "F": 13.4}}, "structure": {"cell": {"a": 9.145, "b": 5.772, "c": 6.689, "beta": 114.13}, "sites": [["Ag", "4i", 0.213, 0, 0.6998], ["Ba", "2a", 0, 0, 0], ["Pd", "2d", 0, 0.5, 0.5], ["F", "4e", 0.25, 0.25, 0], ["F", "8j", 0.0815, 0.2552, 0.3659]], "relaxed_in": "r²SCAN", "starting_structure": "a calculated one from the Alexandria database"}, "ground_state": {"method": "r²SCAN", "program": "our DFT code", "energy_above_hull_meV_per_atom": 66, "magnetic_order": "none"}, "run_times": {"this_property": ["Our DFT code, r²SCAN single point with Bader charges (10 atoms, 245 k-points): 23 s on 4 vCPUs (AMD EPYC)."]}}